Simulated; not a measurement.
{"formula": "ZrCoRuSn", "space_group": "F-43m", "property": "Bader charges", "method": {"name": "r²SCAN, with Bader's analysis of the density", "program": "our DFT code", "known_error": "In our tests on over 100 crystals, our DFT code's and VASP's mean charges of an element differed by 0.01 e in the median, and by about 0.3 e at most, in perchlorates, where our DFT code's match a calculation with all the electrons."}, "notes": ["A Bader charge is not an oxidation state: in a salt it's usually smaller, and in an alloy it also counts how the atoms share the space.", "Our own script averages the atoms' charges, and gives any maximum of the density on a bond between two like atoms of a non-metal or metalloid to those atoms.", "Electrons between the atoms, as in an electride, count as an atom's unless the density has a maximum there.", "The values leave out spin–orbit coupling.", "The remaining notes are on the crystal's structure and ground state.", "r²SCAN puts the magnetic metals Cr, Fe and Co too low in energy beside many of their compounds, so one that has been made can seem unstable, most of all where that element is among its competing phases.", "r²SCAN can give a metal moments that are too large, or that the real one lacks, and can choose the wrong order."], "structure": {"cell": {"a": 6.378}, "sites": [["Zr", "4a", 0, 0, 0], ["Co", "4c", 0.25, 0.25, 0.25], ["Ru", "4d", 0.75, 0.75, 0.75], ["Sn", "4b", 0.5, 0.5, 0.5]], "relaxed_in": "r²SCAN", "starting_structure": "a calculated one from the Open Quantum Materials Database"}, "values": {"mean_charges_e": {"Zr": 1.52, "Co": -0.36, "Ru": -1.25, "Sn": 0.08}, "mean_basin_volumes_Å3": {"Zr": 13.0, "Co": 14.1, "Ru": 19.8, "Sn": 18.0}}, "ground_state": {"method": "r²SCAN", "program": "our DFT code", "energy_above_hull_meV_per_atom": 64, "magnetic_order": "antiferromagnetic"}, "run_times": {"this_property": ["Our DFT code, r²SCAN single point with Bader charges (8 atoms, 640 k-points, spin-polarised): 74 s on 4 vCPUs (AMD EPYC)."]}}